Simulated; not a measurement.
{"formula": "Sr2TiNbO6", "space_group": "C2/m", "property": "orbital make-up of the electronic states", "method": {"name": "r²SCAN+U (U = 1.4 eV on Ti), with Löwdin's projections of the states", "program": "our DFT code", "known_error": "In our tests on eleven compounds of Cr to Ni, VASP's U, which acts on other orbitals than our DFT code's, gave the d states 1 to 9 points more of the valence edge, in one made the lowest empty state another band's, and moved the d states' centre up by up to 0.4 eV and the anion's p down by up to 0.6 in the five where those were compared, while another choice of orbitals often changes a share by 10 to 60% of itself."}, "notes": ["Our DFT code projects the states on free atoms' orbitals, made orthogonal by Löwdin's method, and our own script averages over energy, so counts and shares are approximate.", "A shell's centre is the mean energy of the middle 80% of its filled states, over all its element's atoms, and its marks are the means around their 10% and 90% points. Its count includes its share of the bonds, so a formally empty shell has one too.", "What a shell has below the lowest energy that is counted, as in the 2s bands of N, O and F, is left out, so its count can be short.", "Energies are from the Fermi level, and states are counted down to −12 eV. A shell may have gaps between its marks, so its centre is a mean and needn't be a level. Weight in a distant band can pull a mark far out, and the centre too.", "The U lowers the filled states of the shell that it acts on and raises the empty ones, so these figures depend on its size.", "Densities of states are of both spins, and are converged to about 5%, except beside narrow peaks and in dips. Those at the Fermi level are averaged over about 0.1 eV, so beside a steep edge they take in its tail.", "The rest of the states lies in shells that aren't named, such as most elements' outer s, or in no orbital, as between the atoms. Most metals' empty p shells aren't projected on, so their neighbours' counts and shares take in part of that weight.", "The empty d shell of Sr is projected on for the shares, and not for the counts.", "The d shell of Sr is wide enough to take in part of the neighbours' states, so its weight at the Fermi level can be too high.", "The remaining notes are on the crystal's structure and ground state.", "r²SCAN+U can choose the wrong magnetic order, or give one to a crystal that really has none."], "caution": "The crystal's structure or ground state is in some doubt; see the notes after the results.", "values": {"filled_shells": {"Ti 3d": {"electrons_per_atom": 2.1, "centre_eV": -5.29, "lower_mark_eV": -7.6, "upper_mark_eV": -0.2}, "Nb 4d": {"electrons_per_atom": 2.8, "centre_eV": -6.36, "lower_mark_eV": -7.8, "upper_mark_eV": -0.9}, "O 2p": {"electrons_per_atom": 5.1, "centre_eV": -5.62, "lower_mark_eV": -7.5, "upper_mark_eV": -4.1}}, "states_at_the_fermi_level_per_eV_per_atom": 0.23, "mean_states_per_eV_per_atom_in_ranges_from_the_fermi_level": {"−1.5 to 0 eV": 0.067, "−0.3 to 0 eV": 0.2, "0 to 0.3 eV": 0.26, "0 to 1.5 eV": 0.45}, "shares_at_the_fermi_level_percent": {"Ti 3d": 46, "Nb 4d": 41, "O 2p": 9, "Sr 4d": 3, "the rest": 1}, "states_at_the_fermi_level_per_eV_per_atom_of_its_element": {"Sr 4d": 0.032, "Ti 3d": 1.05, "Nb 4d": 0.94, "O 2p": 0.034}}, "structure": {"cell": {"a": 9.722, "b": 5.615, "c": 5.631, "beta": 125.38}, "sites": [["Sr", "4i", 0.2501, 0, 0.7513], ["Ti", "2a", 0, 0, 0], ["Nb", "2d", 0, 0.5, 0.5], ["O", "4i", 0.2485, 0, 0.2842], ["O", "8j", 0.0182, 0.2485, 0.7698]], "relaxed_in": "r²SCAN+U (U = 1.4 eV on Ti)", "starting_structure": "a calculated one from the Alexandria database"}, "ground_state": {"method": "r²SCAN+U", "program": "our DFT code", "energy_above_hull_meV_per_atom": 0, "magnetic_order": "ferromagnetic", "kind_of_order_is_decided_in_this_method": false}, "notes_on_the_results": {"notes": ["Within 1.5 eV of the Fermi level the density of states, per eV and atom and averaged over about 0.1 eV, is highest (0.87) at +1.45 eV. Unaveraged, it is under 0.002, as in a gap or a very light band, from about −3.53 to −0.78 eV.", "The remaining notes are on the crystal's structure and ground state.", "The magnetic order is undecided, since the lowest states are too close to rank with confidence.", "The electrons with a U may settle in several states, and this is the lowest that a search found in this cell.", "The crystal comes out as a metal with its U, which suits insulators: a U favours moments, and an order of charges or orbitals that would open a gap can be missed."]}, "run_times": {"this_property": ["Our DFT code, r²SCAN+U single point with density of states, 2 runs (10 atoms, 9×9×9 k-mesh, 17×17×17 k-mesh for the density of states, spin-polarised): 2.4 to 2.7 min each on 16 vCPUs (AMD EPYC).", "Of these, the runs added for the analysis of the shells (methods run: r²SCAN+U) used 43 vCPU-minutes.", "Of these, the runs added for the analysis of the Fermi level (methods run: r²SCAN+U) used 38 vCPU-minutes.", "A calculation may also rest on runs that weren't added for it."]}}